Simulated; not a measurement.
{"property": "binding energies and charge levels of a defect pair", "host": "germanium", "formula": "Ge", "space_group": "Fd-3m", "defect": "P on a site of Ge next to Si on a site of Ge", "symbol": "P_Ge–Si_Ge", "method": "The defects' values and the gaps are calculated by DFT, and not measured. The main ones are the hybrid HSE06's, with r²SCAN's beside them where those were obtained. The program is the DFT code, a plane-wave PAW code, at 420 eV, with one mean-value k-point in each supercell. In every functional the cell is held at r²SCAN's lattice, and the host's sites and the distances between them are r²SCAN's. At each charge r²SCAN relaxed many starts in the small cell (sites, bonds made or broken, spins and random moves), and the best of those in the main cell. HSE06 then relaxed the best few at the charges that might be stable, with further starts where a carrier might settle on one atom. In the main cell the lowest states' energies add r²SCAN's change from that k-point to a 2×2×2 mesh. Charged cells have Kumagai and Oba's correction (Phys. Rev. B 89, 195205), by our own code, with the static permittivity. Band edges are the perfect crystal's in the same functional, a hybrid's from a coarse mesh plus r²SCAN's change to a fine one, and they aren't shifted to the measured gap. As a check of the size, r²SCAN's lowest structures were relaxed again in the large cell. There is no spin–orbit coupling, dispersion term or vibrational energy. Each run's spin is collinear and fixed. Open shells with no net spin were tried only on dangling bonds in a covalent crystal, or where some moments had turned over by themselves. Holes on separate anions were mostly tried only with parallel spins, so their net spin is undecided.", "known_error": "Against 60 measured levels of pairs, most of them in Si and none a deep one in an oxide, this method's HSE06 missed by 0.09 eV on average and by at most 0.42, so close levels or spins may be in the wrong order, and 14 of the 60 came out metastable or at or beyond a band's edge. Against 18 measured binding energies HSE06 missed by 0.21 eV on average and by at most 0.74, nearly always binding too strongly. Other functionals' values weren't checked against measurements. Levels in wide-gap oxides and nitrides are probably less sure, since they move with the share of exact exchange. The large cell moved about 95% of r²SCAN's levels and bindings by 0.09 eV or less, though it tends to move a layered host's further. Searching 61 defects again, with three times the random moves, found a lower state in HSE06 for 5 of them, by 0.2 to 0.5 eV, and at 7 of 183 stable charges.", "definitions": "The two parts are nearest neighbours of their kinds of site, and an interstitial lies beside its partner or on an atom beside it. A binding energy is the separate parts' energy less the pair's, so it's positive where they attract. At a fixed charge the parts share it in the cheapest way that their counted states allow, which may leave a hole (h⁺) or an electron (e⁻) to the crystal. At a given Fermi level each has its own stable charge, and electrons come and go at that level. A neutral defect is the lowest of its neutral state and its charged ones with their carriers given to the crystal, at the band's edge or self-trapped. Each charge has the lowest sites, shape and spin that were found for it, so a level may join states on unlike sites. Levels are thermodynamic. Stable charges, structures and unlabelled values are HSE06's. A level at or just beyond an edge is of a localised state, and may lie inside the real gap, above all where HSE06's is too narrow. Another functional's values are for the same charges, from its own valence band, and may lie outside its own gap. They're left out where no such state was obtained in it, or its lowest isn't counted. A state isn't counted if a carrier has over 30% of its weight spread on the far half of the atoms, so shallow, hydrogen-like levels are missing, and such a donor or acceptor shows as charged across the gap. Nor is one in which the host breaks down at an extreme charge, by joining its anions with more holes than the parts bring or by further atoms leaving their sites, though most that have a milder charge's shape do count, as do most pairs with v_O at +2. Such states weren't searched in full. A state's energy is its cell's less the perfect cell's, with its electrons exchanged at the valence band's top and no reservoir for its atoms. Its nearest atoms are in Å from its middle. An atom's moment is the spin in its share of the cell, which can be a neighbour's dangling bond's. A small v is a vacancy.", "notes_with_values_in_HSE06_unless_they_name_another_method": [], "band_gap_eV": {"HSE06": 0.75, "r2SCAN": 0.35}, "binding_energies": {"at_fixed_charge": [{"reaction": "P_Ge(+1) + Si_Ge(0) → P_Ge–Si_Ge(+1)", "binding_eV": {"HSE06": 0.01, "r2SCAN": 0.01, "r2SCAN_in_the_large_cell": 0.01}}], "by_fermi_level_in_HSE06": [{"fermi_level": "the valence band's top", "reaction": "P_Ge(+1) + Si_Ge(0) → P_Ge–Si_Ge(+1)", "binding_eV": {"HSE06": 0.01}}, {"fermi_level": "mid-gap", "reaction": "P_Ge(+1) + Si_Ge(0) → P_Ge–Si_Ge(+1)", "binding_eV": {"HSE06": 0.01}}, {"fermi_level": "the conduction band's bottom", "reaction": "P_Ge(+1) + Si_Ge(0) → P_Ge–Si_Ge(+1)", "binding_eV": {"HSE06": 0.01}}], "between_neutral_defects_in_HSE06": {"binding_eV": {"HSE06": 0.01}, "with_their_carriers_in_the_crystal": ["P_Ge–Si_Ge(+1)", "P_Ge(+1)"]}, "further_apart_in_r2SCAN": {"charge": 1, "about": "Some pairings beyond nearest neighbours, on the nearest pair's kinds of site, each relaxed once at its spin, with no search. A negative energy means that it's bound more strongly.", "pairings": [{"sites_apart_Å": 4.01, "energy_above_the_nearest_pair_eV": {"r2SCAN": 0.02}}, {"sites_apart_Å": 4.71, "energy_above_the_nearest_pair_eV": {"r2SCAN": 0.0}}, {"sites_apart_Å": 5.68, "energy_above_the_nearest_pair_eV": {"r2SCAN": 0.01}}]}}, "stable_charges_in_HSE06": [1], "charge_transition_levels": [], "parts_alone": {"P_Ge": {"stable_charges_in_HSE06": [1], "charge_transition_levels": []}, "Si_Ge": {"stable_charges_in_HSE06": [0], "charge_transition_levels": []}}, "states": [{"method": "HSE06, with r²SCAN's change to the finer mesh in its energy", "charge": 1, "stable_for_fermi_levels_eV": [0.0, 0.75], "net_spin_μB": 0, "structure": "One Si lies on a 4-fold site of Ge, with 1 P at 2.35 Å and 3 Ge at 2.43 Å. One P lies on a 4-fold site of Ge, with 1 Si at 2.35 Å and 3 Ge at 2.44 Å. Those two atoms are 2.35 Å apart.", "energy_eV": {"HSE06": 7199.349}, "of_which_Kumagai_Oba_correction_eV": 0.044, "nearest_atoms": ["Si 0.68 0.68 -0.68", "P -0.68 -0.68 0.68", "Ge -0.70 2.09 -2.09", "Ge 2.09 -0.70 -2.09", "Ge 2.09 2.09 0.70", "Ge 0.70 -2.10 2.10", "Ge -2.10 -2.10 -0.70", "Ge -2.10 0.70 2.10"]}], "search": {"charges_tried": [-1, 0, 1, 2, 3], "r2SCAN_relaxations_in_the_small_cell": 194, "r2SCAN_relaxations_in_the_main_cell": 13, "HSE06_relaxations": 1}, "host_crystal": {"lattice": "relaxed in r²SCAN", "primitive_cell_Å": ["0.0000 2.8377 -2.8377", "-2.8373 -2.8377 0.0000", "0.0000 2.8377 2.8377"], "atoms_Å": ["Ge -2.1280 0.7094 -2.1283", "Ge -0.7093 2.1283 2.1283"], "static_permittivity_in_r2SCAN_xx_yy_zz": [17.6, 17.6, 17.6], "supercells": {"small": {"atoms": 64, "nearest_image_Å": 11.3}, "main": {"atoms": 216, "nearest_image_Å": 17.0, "matrix": [[3, 6, 3], [3, 0, 3], [3, 0, -3]], "k_point": [0.23, -0.23, -0.25]}, "large": {"atoms": 440, "nearest_image_Å": 23.7}}}, "run_times": ["search of many r²SCAN relaxations, four at a time, in the small cell, 8 runs (64 atoms): 654 to 2,868 s each on 16 vCPUs (AMD EPYC).", "r²SCAN relaxation, in the main cell: 79 s on 32 vCPUs (AMD EPYC).", "r²SCAN relaxation, in the main cell, 16 runs: 6 to 12 s each on one H100.", "HSE06 band edges, in the primitive cell (2 atoms): 10 s on 32 vCPUs (AMD EPYC).", "r²SCAN band edges, in the primitive cell, 2 runs (2 atoms): 6 to 20 s each on 32 vCPUs (AMD EPYC).", "HSE06 relaxation, in the main cell, 2 runs: 16 to 18 s each on one H100.", "r²SCAN single point, in the main cell on 2×2×2 k-points: 239 s on 32 vCPUs (AMD EPYC).", "r²SCAN single point, in the main cell on 2×2×2 k-points, 9 runs: 11 to 21 s each on one H100.", "r²SCAN single point, in the main cell: 5 s on one H100.", "r²SCAN relaxation, in the large cell, 2 runs: 14 to 17 s each on one H100."]}